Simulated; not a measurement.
{"formula": "CH3O4PZn", "space_group": "R-3", "property": "spin–orbit splittings at the band edges", "method": {"name": "r²SCAN with spin–orbit coupling", "program": "dft", "known_error": "In our tests on 11 semiconductors with no atom heavier than tellurium, r²SCAN's split-off energies were typically 5% under the measured ones (in Carrier and Wei, arXiv:cond-mat/0403409), while its gaps are usually too narrow, and its spin splittings have had only one test against measurement (Sakano et al., arXiv:1205.3005)."}, "notes": ["The bands, and so the gap, were made self-consistent with spin–orbit coupling, with no atom moved.", "The crystal has an inversion, which with time reversal keeps every level twofold, so no band's spins are split.", "Coordinates of k are in the reciprocal axes of the conventional cell.", "The remaining notes are on the crystal's structure and ground state.", "The gap in r²SCAN+rVV10 is typically 20 to 30% too narrow, by our tests."], "values": {"r²SCAN_gap_without_the_coupling_eV": 5.5, "r²SCAN_gap_with_the_coupling_eV": 5.5, "valence_top_at": "near k = (0.96, −0.92, 0.12)", "conduction_bottom_at": "Γ", "valence_spin_splitting_meV": 0, "valence_spin_splitting_coefficient_α_eV_Å": 0, "conduction_spin_splitting_meV": 0, "conduction_spin_splitting_coefficient_α_eV_Å": 0}, "structure": {"cell": {"a": 15.887, "c": 7.664}, "sites": [["Zn", "18f", 0.011, 0.2726, 0.2123], ["H", "18f", 0.014, 0.8681, 0.2256], ["H", "18f", 0.0412, 0.9369, 0.6486], ["H", "18f", 0.1077, 0.8823, 0.9487], ["C", "18f", 0.0601, 0.1599, 0.727], ["P", "18f", 0.0658, 0.4949, 0.2576], ["O", "18f", 0.0017, 0.4625, 0.7077], ["O", "18f", 0.0155, 0.3897, 0.3266], ["O", "18f", 0.055, 0.8742, 0.8705], ["O", "18f", 0.072, 0.2358, 0.4031]], "relaxed_in": "r²SCAN+rVV10", "starting_structure": "a measured one from the Crystallography Open Database"}, "ground_state": {"method": "r²SCAN+rVV10", "program": "dft", "energy_above_hull_meV_per_atom": 126, "magnetic_order": "none"}, "notes_on_the_results": {"notes": ["Without the coupling, neither edge is a threefold level that lies clear of the other bands, so no split-off energy is given."]}, "run_times": {"this_property": ["r²SCAN single point, 2 runs (60 atoms): 11 s (3×3×3 k-mesh) and 13 s (80 k-points) on 16 vCPUs.", "r²SCAN single point with band energies, 2 runs (60 atoms, 3×3×3 k-mesh): 10 s (bands at 22 k-points) and 16 s (bands at 33 k-points) on 16 vCPUs (AMD EPYC).", "r²SCAN+SOC single point with band energies (60 atoms, 3×3×3 k-mesh, with a search for the band edges over many further k-points): 20 s on 16 vCPUs (AMD EPYC).", "Together these used 19 vCPU-minutes."]}}